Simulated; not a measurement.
{"formula": "CoRh2O4", "space_group": "Fd-3m", "property": "shifts of the vibrations at Γ with pressure", "method": {"name": "harmonic modes at Γ, from force constants by displacements in r²SCAN+U, in cells with 2% less and more volume, with the shape and atoms relaxed, in the same magnetic order", "program": "The DFT code, with our own scripts for the modes and their slopes", "known_error": "We haven't tested a magnet's slopes against measurement, but in 14 insulators without moments, half of 62 measured slopes, all under 10 cm⁻¹ per GPa, were met within 0.4."}, "notes": ["A Grüneisen parameter is −d ln ν/d ln V, and a slope is that times the frequency over the bulk modulus, both at zero pressure and 0 K.", "Polar modes are taken at their transverse frequencies.", "In our tests, two codes' Grüneisen parameters differed by up to 0.15 for lines above 170 cm⁻¹, and mostly by up to 0.4 for those from 90 to 150, and none under 90 was compared.", "The remaining notes are on the crystal's structure and ground state.", "In our tests on oxides, the gap in r²SCAN with a U missed measured ones by 0.5 eV on average, and was about as often too wide as too narrow.", "r²SCAN+U can choose the wrong magnetic order, or give one to a crystal that really has none."], "structure": {"origin_choice": 2, "cell": {"a": 8.528}, "sites": [["Co", "8a", 0.125, 0.125, 0.125], ["Rh", "16d", 0.5, 0.5, 0.5], ["O", "32e", 0.26, 0.26, 0.26]], "relaxed_in": "r²SCAN+U (U = 2.3 eV on Co)", "starting_structure": "a calculated one from the Materials Project"}, "values": {"highest_mode_slope_cm-1_per_GPa": 4.5, "highest_mode_gruneisen_parameter": 1.47, "least_gruneisen_parameter_of_modes_from_50_cm-1": -0.06, "modes": [{"frequency_cm-1": 181, "symmetry": "T2u", "allowed_in": "neither Raman nor infrared", "gruneisen_parameter": -0.06, "slope_cm-1_per_GPa": -0.1, "kinetic_energy_and_motion": "Rh 87%"}, {"frequency_cm-1": 187, "symmetry": "T2g", "allowed_in": "Raman", "gruneisen_parameter": 1.26, "slope_cm-1_per_GPa": 1.2, "kinetic_energy_and_motion": "Co 94%"}, {"frequency_cm-1": 195, "symmetry": "T1u", "allowed_in": "infrared", "gruneisen_parameter": 1.07, "slope_cm-1_per_GPa": 1.0, "kinetic_energy_and_motion": "Co 64%, Rh 30%"}, {"frequency_cm-1": 286, "symmetry": "Eu", "allowed_in": "neither Raman nor infrared", "gruneisen_parameter": 0.81, "slope_cm-1_per_GPa": 1.1, "kinetic_energy_and_motion": "Rh 97%"}, {"frequency_cm-1": 305, "symmetry": "T1u", "allowed_in": "infrared", "gruneisen_parameter": 1.19, "slope_cm-1_per_GPa": 1.8, "kinetic_energy_and_motion": "Rh 79%, Co 17%"}, {"frequency_cm-1": 384, "symmetry": "A2u", "allowed_in": "neither Raman nor infrared", "gruneisen_parameter": 0.99, "slope_cm-1_per_GPa": 1.9, "kinetic_energy_and_motion": "Rh 99%"}, {"frequency_cm-1": 461, "symmetry": "Eu", "allowed_in": "neither Raman nor infrared", "gruneisen_parameter": 1.17, "slope_cm-1_per_GPa": 2.7, "kinetic_energy_and_motion": "O 97%; stretches Rh–O"}, {"frequency_cm-1": 470, "symmetry": "T2u", "allowed_in": "neither Raman nor infrared", "gruneisen_parameter": 1.18, "slope_cm-1_per_GPa": 2.8, "kinetic_energy_and_motion": "O 87%; stretches Rh–O"}, {"frequency_cm-1": 475, "symmetry": "T1g", "allowed_in": "neither Raman nor infrared", "gruneisen_parameter": 1.09, "slope_cm-1_per_GPa": 2.6, "kinetic_energy_and_motion": "O 100%; stretches Rh–O"}, {"frequency_cm-1": 481, "symmetry": "Eg", "allowed_in": "Raman", "gruneisen_parameter": 1.06, "slope_cm-1_per_GPa": 2.5, "kinetic_energy_and_motion": "O 100%; stretches Rh–O"}, {"frequency_cm-1": 505, "symmetry": "T2g", "allowed_in": "Raman", "gruneisen_parameter": 1.57, "slope_cm-1_per_GPa": 3.9, "kinetic_energy_and_motion": "O 96%; stretches Rh–O"}, {"frequency_cm-1": 523, "symmetry": "T1u", "allowed_in": "infrared", "gruneisen_parameter": 1.15, "slope_cm-1_per_GPa": 3.0, "kinetic_energy_and_motion": "O 78%, Rh 21%; stretches Rh–O"}, {"frequency_cm-1": 553, "symmetry": "T2g", "allowed_in": "Raman", "gruneisen_parameter": 1.56, "slope_cm-1_per_GPa": 4.3, "kinetic_energy_and_motion": "O 98%; stretches Rh–O and Co–O"}, {"frequency_cm-1": 563, "symmetry": "T1u", "allowed_in": "infrared", "gruneisen_parameter": 1.62, "slope_cm-1_per_GPa": 4.5, "kinetic_energy_and_motion": "O 91%; stretches Rh–O and Co–O"}, {"frequency_cm-1": 598, "symmetry": "A2u", "allowed_in": "neither Raman nor infrared", "gruneisen_parameter": 1.57, "slope_cm-1_per_GPa": 4.7, "kinetic_energy_and_motion": "O 99%; stretches Rh–O and Co–O"}, {"frequency_cm-1": 614, "symmetry": "A1g", "allowed_in": "Raman", "gruneisen_parameter": 1.47, "slope_cm-1_per_GPa": 4.5, "kinetic_energy_and_motion": "O 100%; stretches Co–O and Rh–O"}], "bulk_modulus_GPa": 201}, "ground_state": {"method": "r²SCAN+U", "program": "dft", "energy_above_hull_meV_per_atom": 0, "magnetic_order": "antiferromagnetic"}, "notes_on_the_results": {"notes": ["A separate calculation of its harmonic spectrum, by frozen waves, found no imaginary mode at its own wavevectors."]}, "run_times": {"this_property": ["r²SCAN+U relaxation in a fixed cell, 3 runs (14 atoms, 6×6×6 k-mesh, spin-polarised, 3 steps): 13 to 17 s each on 16 vCPUs (AMD EPYC), summing to 45 s.", "r²SCAN+U finite-difference Γ-point phonons with their ground state, 3 runs (14 atoms, 5×5×5 k-mesh, spin-polarised): 53 to 67 s each on 16 vCPUs (AMD EPYC), summing to 3.0 min.", "Together these used 61 vCPU-minutes."]}}